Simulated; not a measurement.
{"formula": "Ca4EuO(BO3)3", "space_group": "Cm", "property": "Mössbauer parameters", "of": {"nucleus": "151Eu"}, "method": {"name": "r²SCAN", "program": "dft", "known_error": "In our tests its isomer shifts missed 26 measured ones by 1.3 mm/s on average, of a range of 14."}, "notes": ["The parameters are for atoms at rest. Velocities are for the γ ray of 21.54 keV. The coupling is eQVzz, for the ground level's tabulated quadrupole moment Q of +903 mb (Stone, IAEA, INDC(NDS)-0833, 2021).", "The isomer shift is against EuF₃, from the density at the nucleus by a straight line that is fitted to the measured shifts of 26 sites. It spreads the shifts of Eu(II) about half as widely again as they are measured. For Eu(III) it has held only in oxides and a fluoride. Beside Cl and Br, r²SCAN left that ion partly divalent, and its shift 4 mm/s too low. We haven't compared this nucleus's calculated couplings with measured ones.", "Spin–orbit coupling is left out, which can move the gradients at and beside Eu. In our tests it moved some heavy elements' by next to nothing, and Bi's in Bi₂Se₃ by over half.", "The gradients are those of the magnetic state, whose order, uneven filling of the orbitals or slight distortion can give a site a gradient or an asymmetry that the structure's symmetry forbids.", "The line was fitted to shifts from −13.6 to +0.8 mm/s, so one outside that range may be further off.", "The remaining notes are on the crystal's structure and ground state.", "r²SCAN puts Eu's filled 4f levels too high, which narrows the gap of a compound of divalent Eu or closes it, and its volume can be 5% too small. It also binds trivalent Eu too weakly, by about 0.6 eV for each Eu atom beyond its usual error, in our test against measurement.", "Beside the open 4f shell of trivalent Ce, Eu or Yb, the gap in r²SCAN usually opens at the 4f levels, and was 4 to 8 times too narrow in our tests on five oxides.", "r²SCAN can choose the wrong magnetic order, or give one to a crystal that really has none."], "caution": "The crystal's structure or ground state is in some doubt; see the notes after the results.", "values": {"sites": {"Eu": {"isomer_shift_mm_per_s": 1.3, "quadrupole_coupling_mm_per_s": null}}}, "structure": {"cell": {"a": 8.057, "b": 16.033, "c": 3.567, "beta": 101.4}, "sites": [["Ca", "4b", 0, 0.113, 0], ["Ca", "4b", 0.1246, 0.3168, 0.3321], ["Eu", "2a", 0.3587, 0, 0.6734], ["B", "2a", 0.7336, 0, 0.3737], ["B", "4b", 0.3123, 0.194, 0.7569], ["O", "2a", 0.1841, 0, 0.0874], ["O", "2a", 0.5586, 0, 0.2772], ["O", "4b", 0.1552, 0.17, 0.5595], ["O", "4b", 0.3283, 0.2687, 0.9503], ["O", "4b", 0.32, 0.4255, 0.4212], ["O", "4b", 0.4523, 0.1442, 0.756]], "relaxed_in": "r²SCAN", "starting_structure": "a calculated one from the Open Quantum Materials Database"}, "ground_state": {"method": "r²SCAN", "program": "dft", "energy_above_hull_meV_per_atom": 0, "magnetic_order": "ferromagnetic", "kind_of_order_is_decided_in_this_method": false}, "notes_on_the_results": {"notes": ["At Eu the calculation gives a quadrupole coupling eQVzz of −17.09 mm/s, from Vzz = −13.6 along c and η = 0.20, with Vzz in 10²¹ V/m².", "No quadrupole coupling is given as a value, since the f shell isn't half full, and this calculation can't be relied on for which of its orbitals are filled.", "No hyperfine field is given, since in our tests at Eu and Gd its contact part was 3 to 8 times the whole measured field.", "The remaining notes are on the crystal's structure and ground state.", "Its Eu has a moment of about 6 μB, which marks it as trivalent, or nearly so. The real trivalent ion has no moment in its ground state, since its orbital moment, which is left out here, cancels its spin. r²SCAN also puts its one empty majority-spin 4f level at or just above the Fermi level, which closes any real gap or makes it far too narrow.", "The magnetic order is undecided, since the lowest states are too close to rank with confidence."]}, "run_times": {"this_property": ["r²SCAN single point with electric field gradients (18 atoms, 192 k-points, spin-polarised): 71 s on 16 vCPUs (AMD EPYC)."]}}